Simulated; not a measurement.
{"formula": "SrTaO2N", "space_group": "Cc", "property": "phonon spectrum", "method": {"name": "harmonic phonons by finite displacements in r²SCAN", "program": "The DFT code for the forces and phonopy 4.13 for the dynamical matrices, with our own scripts for the force constants, their interpolation and the sums", "known_error": "In our tests of r²SCAN on insulators without moments, the highest optical frequency at Γ, without any longitudinal shift, was typically 1.3% from the measured one (91 crystals) and the entropy at 298 K 1.2% (62), with nine in ten within about 6 and 4%, but one soft polar mode was 30% too low. Those tests had phonopy's usual interpolation, and not this one, which hasn't been tested against measurement. It's least sure for the softest sound waves, which it can make too stiff or too soft, and so for the displacements, above all in layers, chains or molecules."}, "notes": ["The force constants are from frozen waves at 6 distinct wavevectors, on a superlattice that is at least 11 Å across.", "The LO–TO splitting is from Born charges and ε∞ found by perturbation theory with r²SCAN.", "The optical frequencies at Γ are without the shift of the longitudinal modes.", "The sums over the modes are given whether or not the crystal survives to each temperature, and leave out anharmonicity and thermal expansion.", "An instability between the calculated wavevectors could be missed, as could a weak one to a uniform strain.", "The Debye temperature is that of a Debye spectrum with the same mean frequency, and can lie far from the usual one, which rests on the sound waves.", "Wavevectors q are in the reciprocal axes of the conventional cell.", "The values leave out spin–orbit coupling.", "The remaining notes are on the crystal's structure and ground state.", "The gap in r²SCAN is typically 20 to 30% too narrow, by our tests."], "values": {"has_imaginary_modes": false, "highest_frequency_cm-1": 1017, "optical_frequencies_at_gamma_cm-1": [49, 62, 120, 129, 142, 142, 151, 157, 175, 195, 202, 220, 235, 242, 251, 268, 278, 310, 441, 444, 466, 525, 539, 589, 624, 712, 987], "highest_longitudinal_frequency_at_gamma_cm-1": 1017, "frequencies_at_zone_boundary_cm-1": {"q = (1, 0, 0)": [71, 89, 96, 99, 104, 110, 116, 133, 148, 162, 199, 201, 224, 250, 257, 305, 307, 330, 341, 355, 364, 373, 458, 479, 517, 535, 549, 721, 814, 982], "q = (0, 0, 1/2)": [77, 77, 99, 99, 123, 123, 136, 136, 179, 179, 195, 195, 216, 216, 242, 242, 277, 277, 372, 372, 400, 400, 455, 455, 544, 544, 629, 629, 943, 943], "q = (1/2, 1/2, 0)": [79, 86, 91, 106, 110, 119, 134, 153, 164, 168, 190, 202, 206, 218, 230, 247, 273, 279, 347, 373, 394, 418, 440, 485, 539, 565, 609, 719, 782, 1003], "q = (1/2, 1/2, 1/2)": [80, 91, 95, 103, 107, 114, 117, 120, 128, 173, 185, 206, 214, 238, 245, 301, 307, 330, 341, 365, 384, 403, 459, 468, 496, 517, 570, 659, 935, 938], "q = (1, 0, 1/2)": [83, 83, 103, 103, 115, 115, 158, 158, 167, 167, 196, 196, 226, 226, 250, 250, 262, 262, 376, 376, 393, 393, 457, 457, 550, 550, 634, 634, 940, 940]}, "dispersion_cm-1": {"(ζ, 0, 0)": {"ζ = 0": [0, 0, 0, 49, 78, 120, 129, 142, 143, 152, 157, 184, 200, 220, 226, 235, 251, 268, 278, 310, 410, 441, 466, 472, 526, 539, 624, 709, 764, 987], "ζ = 1/2*": [58, 68, 92, 109, 116, 123, 128, 145, 148, 151, 163, 190, 215, 238, 243, 263, 274, 289, 291, 321, 406, 421, 464, 476, 529, 541, 598, 718, 794, 987], "ζ = 1": [71, 89, 96, 99, 104, 110, 116, 133, 148, 162, 199, 201, 224, 250, 257, 305, 307, 330, 341, 355, 364, 373, 458, 479, 517, 535, 549, 721, 814, 982]}, "(0, ζ, 0)": {"ζ = 0": [0, 0, 0, 62, 62, 121, 129, 142, 142, 151, 157, 175, 195, 202, 235, 241, 242, 257, 278, 305, 423, 441, 444, 490, 525, 572, 589, 712, 761, 1018], "ζ = 1/2*": [71, 81, 96, 104, 114, 121, 130, 144, 157, 159, 175, 201, 202, 230, 264, 273, 283, 291, 302, 341, 403, 411, 453, 481, 530, 574, 581, 716, 787, 1003], "ζ = 1": [71, 89, 96, 99, 104, 110, 116, 133, 148, 162, 199, 201, 224, 250, 257, 305, 307, 330, 341, 355, 364, 373, 458, 479, 517, 535, 549, 721, 814, 982]}, "(0, 0, ζ)": {"ζ = 0": [0, 0, 0, 49, 62, 120, 131, 142, 143, 151, 157, 186, 196, 220, 235, 237, 251, 268, 273, 310, 419, 441, 450, 466, 528, 539, 605, 624, 881, 987], "ζ = 1/4*": [50, 57, 101, 104, 109, 119, 120, 129, 143, 162, 164, 196, 225, 233, 236, 239, 259, 278, 311, 320, 418, 439, 448, 459, 535, 543, 615, 629, 900, 977], "ζ = 1/2": [77, 77, 99, 99, 123, 123, 136, 136, 179, 179, 195, 195, 216, 216, 242, 242, 277, 277, 372, 372, 400, 400, 455, 455, 544, 544, 629, 629, 943, 943]}}, "density_of_states": {"bin_width_cm-1": 100, "percent_of_modes": [10, 29, 19, 12, 10, 9, 4, 1, 2, 4, 0]}, "mean_frequency_cm-1": 323, "mean_frequency_by_element_cm-1": {"Sr": 130, "Ta": 180, "O": 394, "N": 517}, "debye_temperature_of_the_mean_frequency_K": 619, "widest_gap_cm-1": 40, "branch_groups": [{"branches": 24, "range_cm-1": [0, 490], "kinetic_energy_percent": {"O": 35, "Sr": 25, "Ta": 25, "N": 16}}, {"branches": 4, "range_cm-1": [496, 721], "kinetic_energy_percent": {"O": 77, "N": 21}}, {"branches": 2, "range_cm-1": [761, 1017], "kinetic_energy_percent": {"N": 68, "O": 31}}], "zero_point_energy_meV_per_atom": 60.0, "vibrational_free_energy_meV_per_atom": {"50 K": 60, "100 K": 58, "200 K": 46, "298 K": 26, "600 K": -72, "1000 K": -257}, "vibrational_entropy_J_per_K_mol_atoms": {"50 K": 1.7, "100 K": 6.4, "200 K": 15.7, "298 K": 23.0, "600 K": 38.2, "1000 K": 50.4}, "isochoric_heat_capacity_J_per_K_mol_atoms": {"50 K": 4.0, "100 K": 9.9, "200 K": 16.6, "298 K": 19.9, "600 K": 23.3, "1000 K": 24.3}, "isochoric_specific_heat_at_298_K_J_per_g_K": 0.316, "mean_on_site_force_constant_N_per_m": {"Sr": 101, "Ta": 466, "O": 180, "N": 278}, "rms_displacement_along_one_axis_at_298_K_Å": {"Sr": 0.083, "Ta": 0.053, "O": 0.089, "N": 0.08}, "rms_displacement_along_one_axis_at_0_K_Å": {"Sr": 0.041, "Ta": 0.026, "O": 0.059, "N": 0.057}, "rms_displacement_by_axis_at_298_K_Å": {"Sr": {"a": 0.087, "b": 0.08, "c": 0.086}, "Ta": {"a": 0.052, "b": 0.054, "c": 0.054}, "O": {"a": 0.091, "b": 0.085, "c": 0.098}, "N": {"a": 0.086, "b": 0.076, "c": 0.071}}}, "structure": {"cell": {"a": 9.792, "b": 5.763, "c": 5.744, "beta": 125.68}, "sites": [["Sr", "4a", 0, 0.2493, 0], ["Ta", "4a", 0.2479, 0.2666, 0.7511], ["O", "4a", 0.2151, 0.0046, 0.4352], ["O", "4a", 0.4929, 0.1993, 0.971], ["N", "4a", 0.267, 0.4959, 0.0048]], "relaxed_in": "r²SCAN", "starting_structure": "a calculated one from the Open Quantum Materials Database"}, "ground_state": {"method": "r²SCAN", "program": "dft", "energy_above_hull_meV_per_atom": 0, "magnetic_order": "none"}, "notes_on_the_results": {"notes": ["For the interpolation, each force constant, apart from the dipoles' part, which is summed by Ewald's method, is shared among its pair's periodic images, with weights that fall as the seventh power of their distance, and the shares are then adjusted to meet Born and Huang's conditions of rotational invariance and zero stress. That leaves the modes at the superlattice's own wavevectors as they were calculated.", "The zone's boundary is listed only where a wave doubles the cell. The softest mode there has 53% of its kinetic energy on Sr, 30% on O and 14% on N. O moves furthest.", "The dispersion's lines are in the reciprocal axes of the conventional cell, and run from Γ up to the wave that doubles the primitive cell. A point with * is interpolated, which is least sure for the lowest branches, and can make a real mode imaginary, or an imaginary one real. At ζ = 0 the longitudinal modes have their shift for that direction.", "The remaining notes are on the crystal's structure and ground state.", "The crystal's relaxation began in space group P1 with 10 atoms in the primitive cell, and ended within 0.03 Å of the higher symmetry of space group Cc."]}, "run_times": {"this_property": ["r²SCAN single point, 33 runs (10 atoms, 192 k-points): 16 to 28 s each on 4 vCPUs (AMD EPYC), summing to 12 min.", "r²SCAN single point, 107 runs (20 atoms, 96 k-points): 10 to 17 s each on 16 vCPUs (AMD EPYC), summing to 25 min.", "r²SCAN DFPT permittivity and Born charges with their ground state (10 atoms, 5×5×5 k-mesh, further k-points of its own for the field's response): 61 s on 16 vCPUs (AMD EPYC).", "phonopy, phonon spectrum and thermal properties from given force constants (10 atoms): 8 s on 4 vCPUs (AMD EPYC).", "phonopy, phonon spectrum and thermal properties from given force constants (10 atoms): 47 s on 1 vCPU (Intel Xeon).", "phonopy, phonon density of states from given force constants (10 atoms): 21 s on 1 vCPU (Intel Xeon).", "phonopy, phonon dispersion from given force constants (10 atoms): 1 s on 1 vCPU (Intel Xeon).", "Together these used 7.9 vCPU-hours."]}}